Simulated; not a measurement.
{"formula": "Cu5PdS4", "space_group": "Pmmn", "property": "Bader charges", "method": {"name": "r²SCAN, with Bader's analysis of the density", "program": "our DFT code", "known_error": "In our tests on over 100 crystals, our DFT code's and VASP's mean charges of an element differed by 0.01 e in the median, and by about 0.3 e at most, in perchlorates, where our DFT code's match a calculation with all the electrons."}, "notes": ["Sites are numbered by element in the order of the structure's list, and are given only where an element's atoms differ by 0.05 e or more.", "A Bader charge is not an oxidation state: in a salt it's usually smaller, and in an alloy it also counts how the atoms share the space.", "Our own script averages the atoms' charges, and gives any maximum of the density on a bond between two like atoms of a non-metal or metalloid to those atoms.", "Electrons between the atoms, as in an electride, count as an atom's unless the density has a maximum there."], "values": {"mean_charges_e": {"Cu": 0.54, "Pd": 0.22, "S": -0.73}, "charges_of_unlike_sites_e": {"S1": -0.76, "S2": -0.7}, "mean_basin_volumes_Å3": {"Cu": 12.7, "Pd": 16.4, "S": 19.6}}, "structure": {"origin_choice": 2, "cell": {"a": 7.304, "b": 8.234, "c": 5.266}, "sites": [["Cu", "2a", 0.25, 0.25, 0.2386], ["Cu", "8g", 0.0577, 0.5773, 0.2781], ["Pd", "2b", 0.25, 0.75, 0.6357], ["S", "4e", 0.25, 0.0411, 0.5597], ["S", "4f", 0.5139, 0.25, 0.0367]], "relaxed_in": "r²SCAN", "starting_structure": "a calculated one from the Alexandria database"}, "ground_state": {"method": "r²SCAN", "program": "our DFT code", "energy_above_hull_meV_per_atom": 90, "magnetic_order": "none"}, "run_times": {"this_property": ["Our DFT code, r²SCAN single point with Bader charges (20 atoms, 280 k-points): 29 s on 16 vCPUs (Intel Xeon)."]}}